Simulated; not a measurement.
{"formula": "NaBr", "space_group": "Fm-3m", "property": "the electronic and static permittivities, Born charges and optical vibrations at Γ", "method": {"name": "a repeat of the dielectric response, starting from the crystal as relaxed in r²SCAN+rVV10", "program": "VASP 6.6.1", "run_in": "r²SCAN+rVV10", "the_first_calculation_was_run_in": "r²SCAN+rVV10", "as_run": ["VASP calculated the response to a field from finite fields, and the vibrations at Γ from displacements in r²SCAN+rVV10, for the crystal as our DFT code relaxed it."], "by_quantity": ["birefringence: r²SCAN+rVV10, of the electrons alone, at long wavelengths; in size", "refractive index: r²SCAN+rVV10, of the electrons alone, at long wavelengths"], "the_first_calculation_in_general": "Perturbation theory gives the electronic permittivity and, except in most magnets, the Born charges. Where it can't take the ground state's functional, another stands in. Harmonic vibrations give the ions' part. Against measurements, r²SCAN's electronic permittivity was typically 5% off (HSE06's 2%), at worst 31% high or 66% low, and the top frequency 3%. Across 120 crystals, r²SCAN's static permittivity was typically 4% off below 20, and 21% above. Our DFT code gives the electrons' response and force constants. A repeat uses VASP. Our own scripts take slopes where runs give only forces or Berry phases, impose symmetry and sum rules, find the modes, and apply Gonze and Lee's formulas.", "caveats": ["VASP's response to a field is on a fixed k-mesh, and unlike our DFT code's has no test of its own error."]}, "notes": ["VASP calculated the response to a field from finite fields, and the vibrations at Γ from displacements in r²SCAN+rVV10, for the crystal as our DFT code relaxed it.", "VASP's response to a field is on a fixed k-mesh, and unlike our DFT code's has no test of its own error. We set its finite fields up to 2.5 times as strong as those from which VASP warns of tunnelling."], "values": {"electronic_permittivity": 2.75, "static_permittivity": 5.6, "refractive_index": 1.658, "birefringence": 0, "lowest_optical_vibration_at_Γ_in_cm⁻¹": 148, "highest_vibration_at_Γ_without_the_longitudinal_shift_in_cm⁻¹": 148, "highest_vibration_at_Γ_with_the_longitudinal_shift_in_cm⁻¹": 213}, "structure": {"cell": {"a": 5.897}, "sites": [["Na", "4a", 0, 0, 0], ["Br", "4b", 0.5, 0.5, 0.5]], "relaxed_in": "r²SCAN+rVV10", "starting_structure": "a measured one from the Crystallography Open Database"}, "notes_on_the_results": {"notes": ["Electronic permittivity ε∞, with the ions held: 2.75. Well below the gap and above the vibrations, the mean gives a refractive index of 1.658.", "Born charges in e, as means over directions: Na +1.09, Br −1.09.", "Static permittivity, with the ions free and the cell held: 5.63. The ions' part comes from the vibration at 148 cm⁻¹, whose kinetic energy is 78% Na and 22% Br.", "Optical vibrations at Γ, without the longitudinal shift, in cm⁻¹: 148* (×3). Those marked * are infrared-active. With the field that a long polar wave brings, the highest frequency in any direction is 213 cm⁻¹."]}, "run_times": {"this_calculation": ["VASP, r²SCAN+rVV10 finite-field permittivity and Born charges with their ground state (2 atoms, 5×5×5 k-mesh): 5.5 min on 16 vCPUs (AMD EPYC).", "VASP, r²SCAN+rVV10 forces in one displaced cell for Γ phonons, 4 runs (2 atoms, 6×6×6 k-mesh): 23 to 32 s each on 16 vCPUs, summing to 1.9 min.", "Together these used 2.0 vCPU-hours."]}}